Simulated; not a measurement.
{"formula": "Ba2SrZr2O7", "space_group": "I4/mmm", "property": "infrared spectrum", "method": {"name": "r²SCAN, from the harmonic vibrations at Γ and the Born charges", "program": "dft", "known_error": "In our tests of r²SCAN on 200 measured infrared and Raman lines of 41 crystals, half of the frequencies were within 1.6% and nine in ten within 7%, soft ones worst, but no intensity was compared with a measurement."}, "notes": ["By symmetry, the optical modes are 4A1g + B1g + 5Eg, seen in Raman spectra alone; 5A2u + 6Eu, seen in infrared spectra alone; and B2u, seen in neither.", "Only a few kinds of bond are examined in naming a mode's motion, so it may also stretch others.", "The lines are at their harmonic, transverse frequencies, and a negative one is imaginary. Stability away from Γ wasn't calculated. Intensities are areas, averaged over directions and for a mole of the formula as it's written. A relative one has the largest as 100, and is null where symmetry forbids the line. Brackets give the direction of the field that is absorbed. Only the main shares of the kinetic energy are given.", "The remaining notes are on the crystal's structure and ground state.", "The gap in r²SCAN is typically 20 to 30% too narrow, by our tests."], "caution": "Some of these results are doubtful; see the notes after them.", "values": {"infrared_active_lines": 11, "strongest_line_cm-1": null, "as_calculated_for_the_unstable_structure": {"strongest_line_cm-1": 537, "its_intensity_km_per_mol": 3508, "total_intensity_km_per_mol": 14277, "highest_polar_longitudinal_frequency_cm-1": 763, "lines": [{"frequency_cm-1": -25, "symmetry": "Eu (⊥ c)", "relative_intensity": 34, "raman_active": false, "kinetic_energy": "Sr 75%, O 21%"}, {"frequency_cm-1": 63, "symmetry": "Eg", "relative_intensity": null, "raman_active": true, "kinetic_energy": "Ba 68%, Zr 21%"}, {"frequency_cm-1": 94, "symmetry": "Eu (⊥ c)", "relative_intensity": 36, "raman_active": false, "kinetic_energy": "Ba 51%, O 35%"}, {"frequency_cm-1": 113, "symmetry": "A2u (∥ c)", "relative_intensity": 19, "raman_active": false, "kinetic_energy": "Sr 48%, O 28%, Zr 16%"}, {"frequency_cm-1": 114, "symmetry": "Eg", "relative_intensity": null, "raman_active": true, "kinetic_energy": "O 43%, Zr 29%, Ba 28%"}, {"frequency_cm-1": 134, "symmetry": "A1g", "relative_intensity": null, "raman_active": true, "kinetic_energy": "Ba 94%"}, {"frequency_cm-1": 146, "symmetry": "A2u (∥ c)", "relative_intensity": 3, "raman_active": false, "kinetic_energy": "Ba 48%, Sr 38%"}, {"frequency_cm-1": 157, "symmetry": "Eu (⊥ c)", "relative_intensity": 1, "raman_active": false, "kinetic_energy": "O 89%"}, {"frequency_cm-1": 195, "symmetry": "A1g", "relative_intensity": null, "raman_active": true, "kinetic_energy": "Zr 64%, O 30%"}, {"frequency_cm-1": 196, "symmetry": "Eg", "relative_intensity": null, "raman_active": true, "kinetic_energy": "O 93%"}, {"frequency_cm-1": 203, "symmetry": "Eg", "relative_intensity": null, "raman_active": true, "kinetic_energy": "O 56%, Zr 40%"}, {"frequency_cm-1": 204, "symmetry": "Eu (⊥ c)", "relative_intensity": 89, "raman_active": false, "kinetic_energy": "O 54%, Zr 42%"}, {"frequency_cm-1": 206, "symmetry": "B2u", "relative_intensity": null, "raman_active": false, "kinetic_energy": "O 100%"}, {"frequency_cm-1": 223, "symmetry": "B1g", "relative_intensity": null, "raman_active": true, "kinetic_energy": "O 100%"}, {"frequency_cm-1": 224, "symmetry": "Eu (⊥ c)", "relative_intensity": 10, "raman_active": false, "kinetic_energy": "O 87%"}, {"frequency_cm-1": 278, "symmetry": "A2u (∥ c)", "relative_intensity": 69, "raman_active": false, "kinetic_energy": "Zr 49%, O 49%"}, {"frequency_cm-1": 404, "symmetry": "A1g", "relative_intensity": null, "raman_active": true, "kinetic_energy": "O 80%, Zr 20%"}, {"frequency_cm-1": 454, "symmetry": "A2u (∥ c)", "relative_intensity": 34, "raman_active": false, "kinetic_energy": "O 99%", "motion": "stretches Zr–O"}, {"frequency_cm-1": 529, "symmetry": "Eg", "relative_intensity": null, "raman_active": true, "kinetic_energy": "O 97%", "motion": "stretches Zr–O"}, {"frequency_cm-1": 537, "symmetry": "Eu (⊥ c)", "relative_intensity": 100, "raman_active": false, "kinetic_energy": "O 98%", "motion": "stretches Zr–O"}, {"frequency_cm-1": 545, "symmetry": "A1g", "relative_intensity": null, "raman_active": true, "kinetic_energy": "O 86%", "motion": "stretches Zr–O"}, {"frequency_cm-1": 724, "symmetry": "A2u (∥ c)", "relative_intensity": 11, "raman_active": false, "kinetic_energy": "O 98%", "motion": "stretches Zr–O"}]}}, "structure": {"cell": {"a": 4.175, "c": 21.731}, "sites": [["Ba", "4e", 0, 0, 0.1855], ["Sr", "2a", 0, 0, 0], ["Zr", "4e", 0, 0, 0.4044], ["O", "2b", 0, 0, 0.5], ["O", "4e", 0, 0, 0.3072], ["O", "8g", 0, 0.5, 0.0933]], "relaxed_in": "r²SCAN", "starting_structure": "a calculated one from the Alexandria database"}, "ground_state": {"method": "r²SCAN", "program": "dft", "energy_above_hull_meV_per_atom": 42, "magnetic_order": "none"}, "notes_on_the_results": {"notes": ["The second strongest line, at 204 cm⁻¹, is 89% as strong as the strongest, so a small error could make them change places. No line or strength counts as a value, since the structure is unstable.", "The Born charges, as means over directions and each element's atoms, are 2.66 for Ba, 2.55 for Sr, 5.75 for Zr and −2.77 for O. A line's dipole needn't follow from the mean Born charges, since their principal values run from −4.79 to −1.81 for O.", "An imaginary frequency means that in r²SCAN the crystal would distort along that vibration. Moving the atoms along the vibration at 25i cm⁻¹ would lower the space group to Imm2 or Fmm2, or further, depending on how its components are combined."]}, "run_times": {"this_property": ["r²SCAN DFPT Γ-point phonons, permittivity and Born charges with their ground state (12 atoms, 64 k-points, further k-points of its own for the field's response): 52 s on 16 vCPUs (Intel Xeon)."]}}